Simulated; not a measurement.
{"formula": "Pd2HfSn", "space_group": "Fm-3m", "property": "surface energy and work function", "of": {"face": "(1 1 1)", "terminations": ["Sn, with Pd at 0.95 Å beneath it as cut", "Pd, with Hf at 0.95 Å beneath it as cut"]}, "method": {"name": "r²SCAN on a slab", "program": "dft", "known_error": "In our r²SCAN tests, work functions were 0.2 eV too low on average and up to 0.7 (37 faces of 16 crystals), and five elements' mean surface energies within 21% of measurement; compounds' are untested."}, "notes": ["The surface stress is rough: in our test on one face of a metal, it went from 0.8 to 1.9 N/m with the mesh and the thickness.", "The cut breaks 21.5 Pd–Sn (2.84 Å), 16.1 Hf–Sn (3.28 Å), 16.1 Pd–Pd (3.28 Å) and 10.7 Pd–Hf (2.84 Å) bonds per nm², for the two new faces together.", "The slab's two sides differ, so its energy and stress are their means, and any pair of numbers is in the order of the terminations.", "The slab is bare and stoichiometric. A learned potential (PET-OMat) chose its cut and starting positions, from which r²SCAN relaxed it, with its middle held. A reconstruction may have been missed, and no other thickness was tried.", "The values leave out spin–orbit coupling."], "values": {"mean_surface_energy_J_per_m2": 1.47, "work_function_eV": [4.51, 4.45], "mean_tensile_surface_stress_averaged_over_directions_N_per_m": 1.6, "outer_atoms_move_out_from_slab_middle_A": [{"Sn": -0.2}, {"Pd": -0.3}]}, "structure": {"cell": {"a": 6.56}, "sites": [["Pd", "8c", 0.25, 0.25, 0.25], ["Hf", "4a", 0, 0, 0], ["Sn", "4b", 0.5, 0.5, 0.5]], "relaxed_in": "r²SCAN", "starting_structure": "a calculated one from the Materials Cloud three-dimensional crystals database, as copied in the data set Massive Atomic Diversity", "slab": {"atoms": 16, "thickness_A": 15.1, "surface_cell": {"a": 4.64, "b": 4.64, "gamma": 120.0}}}, "ground_state": {"method": "r²SCAN", "program": "dft", "energy_above_hull_meV_per_atom": 59, "magnetic_order": "none"}, "notes_on_the_results": {"notes": ["Another cut of this face gives 1.4 J/m²."]}, "run_times": {"this_property": ["The learned potential PET-OMat, first guess at the structure, which DFT may not use (4 atoms): 11 s on 4 vCPUs (AMD EPYC).", "The learned potential PET-OMat, screening and relaxations of candidate slabs, 3 runs (at most 112 atoms): from 35 s (1 face) to 1.7 min (8 faces) on 16 vCPUs, summing to 3.1 min.", "r²SCAN relaxation in a fixed cell, 5 runs (cell with vacuum): from 19 s (16 atoms, 64 k-points, 6 steps) to 80 s (40 atoms, 36 k-points, 6 steps) on 16 vCPUs (AMD EPYC), summing to 3.4 min.", "r²SCAN single point, 5 runs: from 32 s (20 atoms, 144 k-points, cell with vacuum) to 73 s (40 atoms, 81 k-points, cell with vacuum) on 16 vCPUs (AMD EPYC), summing to 4.0 min.", "r²SCAN single point, 5 runs: from 50 s (4 atoms, 2,592 k-points) to 1.7 min (4 atoms, 3,024 k-points) on 4 vCPUs (AMD EPYC), summing to 6.1 min.", "Together these used 3.2 vCPU-hours.", "These runs were for 5 cuts of its faces together."]}}